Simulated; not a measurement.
{"formula": "Ag2GeSe2S", "space_group": "Cmc2_1", "property": "spontaneous polarisation and its reversal", "method": {"name": "r²SCAN+rVV10, with a search for a non-polar structure from which the Berry phase could be followed, at 0 K", "program": "The DFT code, with our own scripts for that search", "known_error": "In our tests on eight crystals a second program repeated the reference's energy within about 4 meV per atom, but those references all had sound paths to their crystals, and lay less than 200 meV per atom above them."}, "notes": ["The reference was relaxed with its symmetry held, and is given with its own axes, origin and order of sites.", "The search went on to far references, which take a large shear, or a shift of over 1.2 Å for some atom or 0.56 Å as a root mean square.", "Of three far references that were found, DFT was given only the one that a learned potential, PET-OMat, chose after relaxing each itself. No value here is the potential's.", "The remaining notes are on the crystal's structure and ground state.", "r²SCAN+rVV10 puts Cu's and Ag's filled d levels too high, so such a compound's gap is typically 0.6 to 1.1 eV too narrow, and can close."], "caution": "Some of these results are doubtful; see the notes after them.", "structure": {"cell": {"a": 12.096, "b": 7.22, "c": 6.564}, "sites": [["Ag", "8b", 0.1376, 0.1498, 0], ["Ge", "4a", 0, 0.3439, 0.475], ["Se", "8b", 0.1633, 0.1955, 0.3924], ["S", "4a", 0, 0.3657, 0.8344]], "relaxed_in": "r²SCAN+rVV10", "starting_structure": "a calculated one from the Alexandria database"}, "values": {"spontaneous_polarisation_μC_per_cm2": null, "switching_barrier_upper_bound_meV_per_atom": null, "polar_well_depth_upper_bound_meV_per_atom": null, "ideal_switching_field_upper_bound_MV_per_cm": null, "reference_energy_above_the_crystal_meV_per_atom": 124, "reference_structure": {"space_group": "Cmcm", "cell": {"a": 13.306, "b": 7.616, "c": 5.613}, "sites": [["Ag", "8g", 0.1614, 0.1514, 0.25], ["Ge", "4c", 0, 0.6536, 0.25], ["Se", "8g", 0.1538, 0.8002, 0.25], ["S", "4c", 0, 0.3629, 0.25]]}}, "ground_state": {"method": "r²SCAN+rVV10", "program": "dft", "energy_above_hull_meV_per_atom": 31, "magnetic_order": "none"}, "notes_on_the_results": {"notes": ["No polarisation or barrier is given. The reference is a non-polar structure halfway to the reversed crystal, but it has no gap, or one under 0.15 eV, in r²SCAN+rVV10 (whose gaps are usually too narrow). Each atom is taken straight to a nearby place of its kind in the reversed copy, so routes on which a group turns far, and most on which layers slide, aren't tried.", "With no path to it, a reference this high says little of how firmly the crystal is polar, and no depth is given for the polar well.", "A far one, in space group P222_1, lies 366 meV per atom above the crystal. It gives no polarisation, since it has no gap, or one under 0.15 eV, in r²SCAN+rVV10 (whose gaps are usually too narrow)."]}, "run_times": {"this_property": ["r²SCAN+rVV10 relaxation, 5 runs (12 atoms): from 21 s (72 k-points, 12 steps) to 30 s (350 k-points, 5 steps) on 16 vCPUs (AMD EPYC), summing to 2.2 min.", "r²SCAN+rVV10 single point (12 atoms, 320 k-points): 14 s on 16 vCPUs (AMD EPYC).", "The learned potential PET-OMat, screening of polarisation-switching paths (12 atoms, 3 paths): 19 s on 4 vCPUs (AMD EPYC).", "Together these used 40 vCPU-minutes."]}}